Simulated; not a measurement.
{"step": "a step that breaks Ge87–Si93, Hf140–F290 and O201–H291 and forms Si93–F290 and Si93–H291, which the search gave in place of Si• + HF → Si–F + H", "site": "a dangling bond on Si, backed by two Si and one Ge", "place": "0.4 Å into the Si₀.₇₅Ge₀.₂₅ from interface 1, the upper (001) face of Si₀.₇₅Ge₀.₂₅ under SiO₂", "stack": "HfO₂/SiO₂ on Si₀.₇₅Ge₀.₂₅(001)", "model": "The clean cell has 289 atoms and is 10.9 × 10.9 Å in the plane. It repeats 16 Å of Si₀.₇₅Ge₀.₂₅, 6 Å of amorphous SiO₂, 10 Å of amorphous HfO₂ and 6 Å of amorphous SiO₂, with no vacuum. The cell is a periodic stack of 16 Å of Si₀.₇₅Ge₀.₂₅(001), at Si's r²SCAN lattice in the plane, and 10 Å of amorphous HfO₂, of about 9.5 g/cm³, with 6 Å of amorphous SiO₂ between them on each side. The alloy is ordered, and its outermost plane on each face is all Si. The channel's two faces have 24 Si–O and 4 Si–H bonds, and 2 Si–Si between their own atoms. The film has just enough oxygen to close every shell. The learned potentials NEP89 and PET-MAD melted the film and cooled it over about 160 ps, with restraints that kept the faces' chosen bonds, the layers and a small dipole, and kept it from crystallising. It was chosen from several such quenches for a clean gap and a weak field in the channel, in r²SCAN, as HfO₂/SiO₂ on Si(001), whose elements were then changed. r²SCAN made and undid 12 defects in it, to let it settle, and relaxed its atoms and its period. A real interface has many local structures, and this is only one model.", "method": "Plane-wave PAW DFT in our DFT code, with waves that fade out about a cutoff of 510 eV and end at 561, the one k-point (¼, ¼, ¼) and 0.01 eV of Gaussian smearing. A model of springs sketched routes for this step, with its possible partners and the sides from which they meet. PET-MAD and another learned potential followed those, and proposed 6 routes. The meta-GGA r²SCAN took a single point at each one's top, and relaxed the ends of each, with all atoms free in a fixed lattice. It ran a climbing-image nudged elastic band of five inner images on 3 of them, and the one with about the lowest top is given, with a preference for the named bonds and for low ends. The screened hybrid HSE06 then relaxed that route's ends and band again. The values in the double range-separated hybrid HISS and the long-range corrected hybrid LC-ωPBE are single points on HSE06's structures. The values in r²SCAN+rVV10 and the GGA RPBE are single points on r²SCAN's structures. The periodic images of each stage's fitted dipole are removed by this study's own model of layered dielectrics. Every functional's start, top and end were solved with a search for lower electronic states. This is one step at one site of one model, and another mechanism can be lower. The energies have no vibrations, tunnelling or temperature.", "known_errors": "Against 10 measured activation energies of H₂'s reaction with dangling bonds and of the H's loss, with zero-point terms, HSE06 was 0.35 eV off on average (16% of their size). That missed our marks, but beat predicting no change between like cases. The others' mean misses were: HISS 0.36 eV (17%), r²SCAN 0.39 eV (18%). At the Si and Ge of a channel, its barriers counted from H₂ in the gas were on average 0.33 eV too low (21%), and its energies to free an H atom 0.48 eV too high (18%). Some of the measured barriers count from H₂ dissolved in the oxide, which could move that first error by 0.1 eV (6%) either way. Those are all in Si, SiGe, SiC or SiO₂, and no other material's, passivant's or step's energy was checked. In 162 cases drawn at random, a wider search from another seed found a top over 0.1 eV lower in r²SCAN for 11, by up to 1.05 eV (65% of its barrier). In 124 cases, VASP's r²SCAN barrier on the same structures differed by 0.01 eV on average (0.9%). A site alone was relaxed once from the clean stack's structure, with no search for lower forms. ", "notes": ["The path was begun for the named step, so a more direct one between these ends can be much lower.", "In HSE06 and r²SCAN the step between the relaxed ends differs from its name, as Ge87–Si93 also breaks and F290–H291 is parted at both ends.", "In HSE06 and r²SCAN the H that is given off ends bonded to Si93, and not as a free atom."], "conventions": "The reaction energy is the end's less the start's. Each is this route's own local minimum, with the reactants or the products side by side, and their lowest form can lie well under it. Atoms keep their numbers in the clean stack, but for added ones and the site's own H, which follow those, and z runs across the layers. Each near atom is given in one periodic image, so a bond may cross the cell's edge. An IAO charge is an atom's charge in our DFT code's intrinsic atomic orbitals.", "bonds_in_HSE06": {"broken": ["Ge87–Si93", "Hf140–F290", "O201–H291"], "formed": ["Si93–F290", "Si93–H291"]}, "barrier_eV": {"HSE06": 2.98, "HISS": 3.24, "LC-ωPBE": 3.1, "r²SCAN": 2.87, "r²SCAN+rVV10": 2.88, "RPBE": 2.54}, "reverse_barrier_eV": {"HSE06": 2.06, "HISS": 2.24, "LC-ωPBE": 2.14, "r²SCAN": 2.07, "r²SCAN+rVV10": 2.07, "RPBE": 1.8}, "reaction_energy_eV": {"HSE06": 0.92, "HISS": 1.0, "LC-ωPBE": 0.97, "r²SCAN": 0.8, "r²SCAN+rVV10": 0.81, "RPBE": 0.75}, "eV over the neutral dangling bond alone and HF in the gas": {"start": {"HSE06": -1.75, "HISS": -1.9, "LC-ωPBE": -1.85, "r²SCAN": -1.92, "r²SCAN+rVV10": -2.06, "RPBE": -1.36}, "top": {"HSE06": 1.23, "HISS": 1.34, "LC-ωPBE": 1.26, "r²SCAN": 0.95, "r²SCAN+rVV10": 0.82, "RPBE": 1.18}, "end": {"HSE06": -0.83, "HISS": -0.9, "LC-ωPBE": -0.88, "r²SCAN": -1.12, "r²SCAN+rVV10": -1.25, "RPBE": -0.61}}, "eV over the neutral passivated site alone and a free H atom": {"start": {"HSE06": -2.01, "HISS": -2.06, "LC-ωPBE": -1.93, "r²SCAN": -2.12, "r²SCAN+rVV10": -2.21, "RPBE": -1.79}, "top": {"HSE06": 0.97, "HISS": 1.18, "LC-ωPBE": 1.17, "r²SCAN": 0.74, "r²SCAN+rVV10": 0.67, "RPBE": 0.75}, "end": {"HSE06": -1.09, "HISS": -1.06, "LC-ωPBE": -0.96, "r²SCAN": -1.32, "r²SCAN+rVV10": -1.4, "RPBE": -1.05}}, "reaction_energy_between_the_separated_parts_eV": {"HSE06": 0.26, "HISS": 0.16, "LC-ωPBE": 0.09, "r²SCAN": 0.21, "r²SCAN+rVV10": 0.15, "RPBE": 0.43}, "agreement_of_the_functionals": {"spread_of_the_barrier": "0.70 eV, or 23% of HSE06's barrier", "all_give_the_reaction_energy_one_sign": true}, "paths": {"HSE06": {"distance_along_it_angstrom": [0.0, 1.09, 2.82, 4.33, 4.96, 6.54, 7.73], "uncorrected_energy_eV": [0.0, 0.67, 1.51, 1.68, 1.75, 2.98, 0.92], "lengths_angstrom": {"Ge87–Si93": [2.4, 2.4, 2.4, 2.39, 2.39, 2.45, 3.13], "Si93–F290": [4.69, 4.4, 3.14, 3.03, 3.01, 2.03, 1.62], "Si93–H291": [4.11, 4.2, 3.64, 3.47, 2.98, 1.67, 1.48], "Hf140–F290": [1.91, 2.06, 3.45, 4.12, 4.34, 5.16, 5.44], "O201–H291": [0.96, 1.06, 1.62, 2.15, 2.42, 3.4, 3.74], "F290–H291": [2.25, 1.36, 0.94, 0.93, 0.92, 1.28, 2.39]}}, "r²SCAN": {"distance_along_it_angstrom": [0.0, 1.37, 2.49, 3.92, 5.24, 6.62, 7.77], "uncorrected_energy_eV": [0.0, 0.98, 1.48, 1.77, 1.83, 2.87, 0.8], "lengths_angstrom": {"Ge87–Si93": [2.4, 2.4, 2.4, 2.4, 2.39, 2.46, 3.07], "Si93–F290": [4.69, 4.35, 3.66, 3.34, 3.17, 2.17, 1.63], "Si93–H291": [4.1, 4.12, 3.56, 2.51, 2.29, 1.62, 1.48], "Hf140–F290": [1.91, 2.17, 2.91, 3.48, 4.15, 5.21, 5.52], "O201–H291": [0.97, 1.32, 1.83, 3.02, 3.25, 3.47, 3.62], "F290–H291": [2.25, 1.09, 0.94, 0.94, 0.94, 1.33, 2.38]}}}, "hydrogen's_vibrations_in_r²SCAN": {"moving_atoms_with_all_others_held": ["H291"], "harmonic_modes_per_cm": {"start": [405, 977, 3661], "top": ["1092i", 399, 1571], "end": [530, 790, 2152]}, "zero_point_energy_to_add_eV": {"barrier": {"H": -0.191, "D": -0.135}, "reverse_barrier": {"H": -0.093, "D": -0.066}, "reaction_energy": {"H": -0.097, "D": -0.069}}}, "rates": {"about": "Estimates as (kT/h) exp(−barrier/kT), with any zero-point term above, and with no entropy or tunnelling. They are for atoms that already lie as at that end, so the supply of a reactant isn't in them. A barrier under 0.15 eV has none, nor has a path with no top between its ends, or an end that is held or that lies over a dip. The isotope ratio is from the harmonic partition functions of the modes above. An error of 0.1 eV is a factor of 18 at 125 °C, and of 6 at 400 °C.", "forward at 125 °C": {"log10_per_second": {"HSE06": -22.4, "HISS": -25.7, "LC-ωPBE": -23.9, "r²SCAN": -21.0, "r²SCAN+rVV10": -21.1, "RPBE": -16.8}, "spread_in_decades": 8.9, "rate_over_that_with_D_for_every_moving_H": 5.3}, "forward at 400 °C": {"log10_per_second": {"HSE06": -7.7, "HISS": -9.7, "LC-ωPBE": -8.6, "r²SCAN": -6.9, "r²SCAN+rVV10": -7.0, "RPBE": -4.4}, "spread_in_decades": 5.3, "rate_over_that_with_D_for_every_moving_H": 2.8}, "reverse at 125 °C": {"log10_per_second": {"HSE06": -12.0, "HISS": -14.3, "LC-ωPBE": -13.0, "r²SCAN": -12.1, "r²SCAN+rVV10": -12.1, "RPBE": -8.7}, "spread_in_decades": 5.6, "rate_over_that_with_D_for_every_moving_H": 2.3}, "reverse at 400 °C": {"log10_per_second": {"HSE06": -1.6, "HISS": -2.9, "LC-ωPBE": -2.2, "r²SCAN": -1.7, "r²SCAN+rVV10": -1.7, "RPBE": 0.4}, "spread_in_decades": 3.3, "rate_over_that_with_D_for_every_moving_H": 1.8}}, "electrons_in_HSE06": {"gap of Si₀.₇₅Ge₀.₂₅, eV": 0.91, "start": {"iao_charges": {"F290": -0.49, "H291": 0.45, "Si93": -0.04}, "hirshfeld_spins": {"Si93": 0.58}, "localised orbitals over the valence edge of Si₀.₇₅Ge₀.₂₅": [{"eV": 0.84, "spin": "down", "filling": 0.0, "largest_shares": {"Si93": 0.41}}]}, "top": {"iao_charges": {"F290": -0.5, "H291": 0.21, "Si93": 0.24}, "hirshfeld_spins": {"F290": 0.27, "Si93": 0.21, "H291": 0.19, "Ge87": 0.12}, "localised orbitals over the valence edge of Si₀.₇₅Ge₀.₂₅": [{"eV": 0.95, "spin": "down", "filling": 0.0, "largest_shares": {"H291": 0.19, "F290": 0.17, "Si93": 0.15, "Ge87": 0.1}}]}, "end": {"iao_charges": {"F290": -0.55, "H291": -0.09, "Si93": 0.67}, "hirshfeld_spins": {"Ge87": 0.43, "Si93": 0.07}, "localised orbitals over the valence edge of Si₀.₇₅Ge₀.₂₅": [{"eV": 0.91, "spin": "down", "filling": 0.0, "largest_shares": {"Ge87": 0.32, "H291": 0.05, "Si93": 0.05, "Si96": 0.05}}]}}, "ends_in_HSE06": {"start": [{"atom": "F290", "bonds_angstrom": {"Hf140": 1.908}}, {"atom": "H291", "bonds_angstrom": {"O201": 0.963}}, {"atom": "Si93", "bonds_angstrom": {"Si82": 2.345, "Ge87": 2.402, "Si92": 2.421}, "bond_angles_degrees": [106.7, 109.3, 112.6]}], "end": [{"atom": "F290", "bonds_angstrom": {"Si93": 1.619}}, {"atom": "H291", "bonds_angstrom": {"Si93": 1.482}}, {"atom": "Si93", "bonds_angstrom": {"H291": 1.482, "F290": 1.619, "Si82": 2.391, "Si92": 2.409}, "bond_angles_degrees": [99.5, 99.7, 100.5, 107.6, 118.5, 125.1]}]}, "near_atoms_in_HSE06_angstrom": {"start": {"H291": [0.93, -0.48, 2.2], "F290": [-0.44, -2.22, 2.6], "Si93": [-0.55, -0.17, -1.62], "Ge87": [1.46, -1.03, -2.6], "O289": [1.88, 1.94, 2.19], "O201": [1.16, -0.35, 3.13], "Si92": [-2.35, -1.79, -1.61], "Si82": [-1.31, 1.66, -2.87], "O105": [2.62, 2.5, -0.3], "O103": [-3.13, -1.88, -0.14], "Si96": [2.67, -2.73, -1.32], "Si138": [2.03, 1.04, 3.5], "O107": [3.31, -2.48, 0.18], "O214": [-3.64, -0.26, 1.87], "O120": [-2.88, 2.24, 1.81], "O99": [1.48, -3.81, -1.08], "Si90": [-2.96, 2.83, -1.72], "O101": [-2.56, 3.64, -0.37], "O98": [-4.03, 1.71, -1.23], "Si275": [-4.32, -1.17, 0.72], "Si254": [-3.5, 1.1, 2.74], "Ge79": [0.08, -2.36, -4.19], "Hf140": [0.17, -1.94, 4.38], "Si119": [-3.0, 3.72, 1.18], "O262": [3.59, 0.67, 3.65], "Ge74": [-2.65, 0.44, -4.44], "O242": [3.43, -2.79, 2.83], "O164": [1.47, 1.54, 4.88], "O169": [0.41, -5.12, 2.53], "O286": [-0.3, -0.32, 5.75], "O173": [-1.53, -2.4, 5.3], "O252": [2.08, -2.06, 5.12], "O139": [0.62, -4.01, 4.78]}, "top, those over 0.1 Å from the start": {"H291": [0.0, 0.0, 0.0], "F290": [-1.07, 0.67, 0.22], "O289": [1.85, 1.79, 2.18], "O201": [1.02, -0.51, 3.2], "Si138": [1.89, 0.85, 3.48], "O120": [-2.99, 2.23, 1.84], "Hf140": [0.36, -1.79, 4.53], "O262": [3.47, 0.55, 3.7], "O169": [0.31, -5.02, 2.52], "O286": [-0.22, -0.33, 5.81], "O173": [-1.49, -2.36, 5.12], "O252": [2.21, -2.03, 5.27], "O139": [0.73, -3.93, 4.74]}, "end, those over 0.1 Å from the start": {"H291": [0.39, -0.34, -0.48], "F290": [-1.69, 0.67, 0.12], "Si93": [-0.92, -0.04, -1.12], "Ge87": [1.56, -1.07, -2.73], "O289": [1.84, 1.8, 2.18], "O201": [0.99, -0.5, 3.21], "Si92": [-2.43, -1.87, -1.53], "O103": [-3.25, -2.02, -0.09], "Si138": [1.86, 0.86, 3.48], "O120": [-3.02, 2.27, 1.89], "Si275": [-4.4, -1.22, 0.76], "Si254": [-3.61, 1.07, 2.76], "Hf140": [0.34, -1.79, 4.53], "O262": [3.44, 0.55, 3.72], "O242": [3.33, -2.84, 2.87], "O164": [1.38, 1.53, 4.86], "O169": [0.32, -5.03, 2.51], "O173": [-1.5, -2.36, 5.12], "O252": [2.19, -2.03, 5.28], "O139": [0.72, -3.93, 4.73]}}, "other_routes_in_r²SCAN": ["Its start relaxed to quite another structure.", "Its top lies 0.00 eV over the given one's, and in it Si82–Si93 also breaks.", "Its top lies 0.06 eV over the given one's, and in it Ge87–Si93 also breaks.", "Its start relaxed to quite another structure.", "Its start relaxed to quite another structure."], "run_times": ["r²SCAN relaxation in our DFT code (289 atoms): 197 s on 16 vCPUs (AMD EPYC).", "r²SCAN single point with a search for lower states in our DFT code, 2 runs (288 to 289 atoms): 242 to 292 s each on 32 vCPUs (AMD EPYC).", "sketches of the reaction's routes from a model of springs: 4 s on 2 vCPUs (AMD EPYC).", "searches for saddles and their ends with a learned potential, and not DFT (290 atoms): 58 s on one shared H100.", "r²SCAN single point in our DFT code, 6 runs (290 atoms): 79 to 246 s each on 32 vCPUs (AMD EPYC, AMD EPYC 9755, Intel Xeon).", "r²SCAN relaxation of a reaction's end in our DFT code, 5 runs (288 to 290 atoms): 246 to 1,599 s each on 32 vCPUs (AMD EPYC, AMD EPYC 9755, Intel Xeon).", "r²SCAN relaxation of a reaction's end in our DFT code, 9 runs (289 to 290 atoms): 16 to 54 s each on one H100.", "search of the reaction's routes with the learned potential PET-MAD (290 atoms): 815 s on 16 vCPUs (AMD EPYC).", "r²SCAN elastic band in our DFT code, 3 runs (290 atoms): 210 to 303 s each on one H100.", "r²SCAN single point with a search for lower states in our DFT code, 4 runs (289 to 290 atoms): 22 to 26 s each on one H100.", "HSE06 relaxation in our DFT code (289 atoms): 642 s on 32 vCPUs (AMD EPYC).", "HSE06 single point with a search for lower states in our DFT code, 2 runs (288 to 289 atoms): 65 to 87 s each on one H200.", "HSE06 relaxation of a reaction's end in our DFT code, 3 runs (289 to 290 atoms): 26 to 57 s each on one H100.", "HSE06 elastic band in our DFT code (290 atoms): 714 s on one H100.", "HSE06 single point with a search for lower states in our DFT code, 4 runs (289 to 290 atoms): 73 to 98 s each on one H100.", "HSE06 relaxation of a reaction's end in our DFT code (288 atoms): 34 s on one H200.", "HISS single point with a search for lower states in our DFT code, 5 runs (289 to 290 atoms): 86 to 140 s each on one H100.", "HISS single point with a search for lower states in our DFT code (288 atoms): 100 s on one H200.", "RPBE single point with a search for lower states in our DFT code, 4 runs (289 to 290 atoms): 14 to 21 s each on one H100.", "RPBE single point with a search for lower states in our DFT code, 2 runs (288 to 289 atoms): 91 to 198 s each on 32 vCPUs (AMD EPYC).", "r²SCAN+rVV10 single point with a search for lower states in our DFT code, 4 runs (289 to 290 atoms): 21 to 25 s each on one H100.", "r²SCAN+rVV10 single point with a search for lower states in our DFT code, 2 runs (288 to 289 atoms): 119 to 269 s each on 32 vCPUs (AMD EPYC).", "LC-ωPBE single point with a search for lower states in our DFT code, 4 runs (289 to 290 atoms): 164 to 240 s each on one H100.", "LC-ωPBE single point with a search for lower states in our DFT code, 2 runs (288 to 289 atoms): 144 to 150 s each on one H200.", "r²SCAN displacements of hydrogen in our DFT code, 3 runs (290 atoms): 479 to 680 s each on 32 vCPUs (AMD EPYC, AMD EPYC 9755)."]}